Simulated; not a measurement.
{"material": "amorphous SiO₂/largely crystalline HfO₂ with an oxide layer of 75% Sr and 25% Mo", "family": "dipole layers between amorphous silica and largely crystalline hafnia", "design": {"dopant": "Sr", "codopant": "Mo", "share": 25}, "added_cations_1e14_per_cm2": {"Mo": 1.81, "Sr": 5.44}, "method": "Learned potentials made this structure. NEP89 quenched the two films, and PET-MAD relaxed them, and then, with every mass set to 25 u, melted the middle of the stack at 5000 K, held it at 3200 K for 4.5 ps, cooled it to 1400 K in 9 ps and then to 100 K, and relaxed it. r²SCAN at 500 eV (PAW, Γ point, dipole correction) then relaxed it for up to 12 steps, towards 0.12 eV/Å. Atoms tagged 0 stayed where the potentials put them, and those tagged 2 moved as one body. The undoped stacks' and crystalline oxides' values were calculated beforehand in the DFT code, with the same PAW files. A threshold shift is the vacuum step of a blank, which is the same stack with a layer of HfO₂, less this stack's.", "check_against_measurements": "This method missed its check: for six elements, differences between mean shifts were 0.32 V off, where 0.25 was allowed and predicting no change gives 0.44. That supports a large change's direction, and not its size. The other quantities are unchecked. No measured shift was compared for Mo. Measured with Sr alone, in other stacks: the most negative of five caps of unknown dose (Kirsch et al., Applied Physics Letters, 2008), whose shifts were 0.25 to 0.6 V in size (Sivasubramani et al., VLSI Symposium 2007).", "limits": "There is no silicon channel, gate metal or fixed charge, and the layer was put at the interface by hand. The potentials have no explicit long-range electrostatics. PET-MAD's energies favour large dipoles more than r²SCAN's do, so it probably exaggerates differences between layers. The slab's free faces can set its gap. The melt's height is fixed by an assumed volume for each oxide, which the added thickness mostly repeats.", "note": "This is one small glass. Its step scatters from glass to glass by 0.6 to 1.2 V, depending on the layer, so only the mean of many is a prediction. A state's shares are as the DFT code divides it among the atoms, and another division would give other shares.", "zero_of_the_shifts": "The blank only adds HfO₂ to HfO₂, which should shift nothing, yet its vacuum step lies 0.26 ± 0.05 V from that of the stack with no layer, for an unknown cause. So the zero of these shifts is unsure by about that much, and those from the blank were mostly more negative than the measured ones.", "threshold_shift_of_all_cells_V": {"mean": -0.851, "standard_error": 0.081, "cells": 127, "mean_from_the_stack_with_no_layer": -0.588}, "r2SCAN": {"vacuum_step_hafnia_less_silica_eV": 0.291, "slab_gap_eV": 2.732, "highest_filled_state_shares": {"O": 0.96, "Si": 0.0, "Hf": 0.04, "Mo": 0.0, "Sr": 0.0}, "lowest_empty_state_shares": {"O": 0.4, "Si": 0.01, "Hf": 0.02, "Mo": 0.57, "Sr": 0.01}, "threshold_shift_V": -1.936, "largest_force_left_eV_per_angstrom": 0.083, "dopants": {"Mo": {"effective_coordination_number": 4.14, "oxygen_bond_angstrom": 1.804, "share_of_its_oxygens_on_Si": 0.1, "share_of_its_oxygens_on_Hf": 0.6}, "Sr": {"effective_coordination_number": 5.28, "oxygen_bond_angstrom": 2.517, "share_of_its_oxygens_on_Si": 0.31, "share_of_its_oxygens_on_Hf": 0.72}}, "Si_O_Si_bridges": 44, "oxygens_on_one_Si": 8, "O_O_bonds": 0}, "structure_from_the_learned_potentials": {"cell_angstrom": [10.5, 10.5, 30.0], "elements": "O O O O O O Si Si Si O O O Si O Si Si Si Si O O O O O Si O O O Si O O Si O O O Si O O O Si O O Si O O O O O Si Si O Si O O O O O Si O O Si O Si O Si Si Si O O Si O O O O Hf Hf O Hf Hf O O Hf O O O Hf O O O O O O O Hf O Hf O O O O O Hf Hf O O O Hf Hf Hf O Hf O Hf O O O Hf O Hf O O O O O Hf O O O O O Hf O O Hf O Hf O O O Hf O O Hf Hf O O O Mo Sr Sr O Sr Mo Sr O O O Sr O O Sr O O O O", "tags": "11001100000011010001100001110101101101101100000100001011100001010101011112222112122221212122212121222122211211112112121221211112221211111111221211111111111111111111", "positions_angstrom": [[9.283, 4.589, 12.565], [3.33, 5.296, 11.03], [2.245, 6.961, 6.253], [9.739, 0.756, 5.466], [0.838, 1.206, 11.372], [7.041, 0.679, 10.59], [4.377, 3.445, 7.034], [8.325, 4.834, 6.814], [2.793, 5.748, 7.181], [3.972, 4.904, 6.402], [1.731, 2.239, 9.104], [9.006, 8.667, 5.794], [3.898, 9.192, 11.62], [4.876, 9.067, 12.86], [6.05, 4.673, 9.042], [9.013, 9.066, 13.561], [5.438, 9.182, 6.87], [8.047, 7.608, 6.591], [8.058, 1.578, 7.237], [0.568, 3.845, 10.762], [3.862, 7.83, 10.725], [2.16, 9.079, 8.003], [0.265, 2.458, 7.043], [9.608, 6.411, 8.825], [4.755, 3.789, 8.594], [6.981, 3.562, 9.949], [1.097, 5.86, 12.223], [0.869, 10.085, 11.588], [3.973, 8.956, 6.195], [7.782, 2.474, 12.184], [6.451, 1.424, 7.115], [8.05, 10.278, 14.047], [2.608, 3.945, 15.979], [10.213, 9.863, 7.673], [7.784, 2.233, 10.542], [9.323, 2.129, 9.957], [1.187, 9.284, 5.596], [5.556, 5.974, 9.846], [3.211, 3.908, 14.441], [9.506, 5.06, 7.927], [9.566, 6.012, 10.388], [10.343, 5.107, 11.488], [5.422, 9.258, 8.513], [1.712, 4.614, 7.653], [3.032, 2.526, 6.92], [6.487, 8.022, 6.464], [5.645, 2.652, 6.402], [3.958, 6.406, 9.999], [9.346, 2.083, 6.377], [3.34, 6.514, 8.494], [2.411, 8.58, 6.468], [6.914, 4.845, 7.661], [8.238, 7.911, 12.827], [8.411, 7.38, 8.2], [0.511, 9.444, 10.138], [10.336, 9.646, 12.734], [0.473, 2.311, 10.259], [0.404, 7.352, 8.597], [8.251, 6.157, 5.877], [1.647, 2.975, 7.675], [6.047, 0.08, 6.311], [2.518, 5.088, 12.433], [5.942, 1.275, 8.647], [8.208, 3.632, 13.293], [10.173, 9.781, 6.052], [5.764, 0.017, 9.601], [8.738, 3.546, 5.893], [4.58, 10.408, 10.688], [0.667, 8.96, 8.617], [4.399, 2.857, 14.695], [2.388, 9.652, 11.972], [6.924, 4.492, 13.796], [5.492, 6.961, 20.524], [2.099, 4.481, 23.002], [9.096, 4.475, 23.008], [0.347, 0.34, 22.71], [0.352, 7.064, 24.103], [5.638, 5.481, 19.09], [7.464, 9.434, 18.866], [7.35, 5.59, 22.723], [9.121, 0.226, 19.202], [7.35, 0.341, 22.717], [5.602, 5.921, 24.534], [0.332, 3.061, 22.519], [3.848, 1.812, 24.103], [8.721, 3.013, 14.705], [2.097, 0.672, 24.52], [0.267, 4.265, 18.742], [5.596, 3.109, 24.487], [4.318, 7.004, 18.198], [2.107, 8.364, 24.466], [3.866, 8.314, 22.514], [0.343, 1.813, 24.102], [2.877, 8.872, 16.497], [3.857, 7.066, 24.102], [10.046, 6.914, 17.604], [9.103, 8.362, 24.48], [5.147, 7.575, 15.618], [2.103, 5.925, 24.526], [2.091, 3.111, 24.469], [5.602, 9.726, 22.998], [0.444, 8.211, 20.432], [9.099, 0.666, 24.528], [3.852, 0.341, 22.708], [5.607, 8.363, 24.478], [7.325, 2.782, 20.396], [5.664, 0.204, 19.133], [5.602, 4.476, 23.01], [2.063, 7.08, 19.917], [3.746, 2.914, 20.295], [2.156, 4.2, 20.94], [4.584, 3.096, 16.856], [5.594, 0.666, 24.525], [9.322, 1.786, 20.442], [9.296, 6.961, 20.303], [7.346, 1.812, 24.11], [5.557, 4.249, 20.818], [9.098, 9.726, 23.001], [2.14, 9.421, 20.939], [9.105, 5.919, 24.532], [3.856, 3.062, 22.521], [9.054, 9.462, 20.93], [3.854, 5.588, 22.718], [7.394, 8.056, 20.344], [5.702, 9.499, 20.835], [7.267, 4.131, 18.934], [6.433, 2.513, 16.298], [9.09, 3.11, 24.485], [7.344, 3.059, 22.525], [2.1, 9.73, 22.994], [9.046, 4.278, 20.817], [0.349, 5.587, 22.717], [3.757, 8.126, 20.387], [1.987, 1.908, 19.86], [0.465, 3.12, 20.399], [9.931, 1.103, 17.544], [7.348, 1.388, 18.853], [7.302, 6.646, 18.788], [8.962, 5.379, 19.001], [3.944, 4.174, 18.687], [0.346, 8.312, 22.517], [7.355, 7.066, 24.109], [7.245, 4.32, 15.87], [7.356, 8.311, 22.519], [7.808, 6.445, 15.442], [4.27, 1.614, 18.17], [9.522, 6.766, 15.895], [7.85, 0.578, 16.278], [6.188, 6.957, 13.459], [5.62, 9.905, 16.983], [0.068, 3.194, 16.371], [4.502, 8.443, 16.959], [6.058, 0.689, 13.097], [8.854, 4.745, 16.948], [5.456, 1.721, 20.523], [3.517, 5.441, 13.733], [2.108, 5.776, 17.9], [2.253, 3.58, 13.108], [0.205, 5.718, 15.198], [2.011, 0.161, 18.187], [5.591, 4.887, 16.874], [9.677, 8.408, 15.046], [4.004, 9.436, 18.894], [0.17, 9.405, 18.915]]}, "structure_after_r2SCAN": {"cell_angstrom": [10.5, 10.5, 30.0], "elements": "O O O O O O Si Si Si O O O Si O Si Si Si Si O O O O O Si O O O Si O O Si O O O Si O O O Si O O Si O O O O O Si Si O Si O O O O O Si O O Si O Si O Si Si Si O O Si O O O O Hf Hf O Hf Hf O O Hf O O O Hf O O O O O O O Hf O Hf O O O O O Hf Hf O O O Hf Hf Hf O Hf O Hf O O O Hf O Hf O O O O O Hf O O O O O Hf O O Hf O Hf O O O Hf O O Hf Hf O O O Mo Sr Sr O Sr Mo Sr O O O Sr O O Sr O O O O", "tags": "11001100000011010001100001110101101101101100000100001011100001010101011112222112122221212122212121222122211211112112121221211112221211111111221211111111111111111111", "positions_angstrom": [[9.36, 4.597, 12.518], [3.324, 5.254, 10.888], [2.245, 6.961, 6.253], [9.739, 0.756, 5.466], [0.896, 1.28, 11.363], [7.069, 0.661, 10.557], [4.377, 3.445, 7.034], [8.325, 4.834, 6.814], [2.793, 5.748, 7.181], [3.972, 4.904, 6.402], [1.731, 2.239, 9.104], [9.006, 8.667, 5.794], [3.925, 9.215, 11.6], [4.915, 9.109, 12.821], [6.05, 4.673, 9.042], [9.012, 9.149, 13.381], [5.438, 9.182, 6.87], [8.047, 7.608, 6.591], [8.058, 1.578, 7.237], [0.577, 3.898, 10.671], [3.88, 7.821, 10.738], [2.16, 9.079, 8.003], [0.265, 2.458, 7.043], [9.608, 6.411, 8.825], [4.755, 3.789, 8.594], [6.984, 3.552, 9.933], [1.142, 5.94, 12.091], [0.918, 10.157, 11.546], [3.973, 8.956, 6.195], [7.828, 2.464, 12.146], [6.451, 1.424, 7.115], [8.031, 10.341, 13.86], [2.847, 4.085, 15.778], [10.213, 9.863, 7.673], [7.798, 2.212, 10.522], [9.342, 2.129, 9.927], [1.187, 9.284, 5.596], [5.582, 5.993, 9.824], [3.36, 3.96, 14.228], [9.506, 5.06, 7.927], [9.532, 6.037, 10.376], [10.374, 5.15, 11.434], [5.422, 9.258, 8.513], [1.712, 4.614, 7.653], [3.032, 2.526, 6.92], [6.487, 8.022, 6.464], [5.645, 2.652, 6.402], [3.984, 6.423, 9.974], [9.346, 2.083, 6.377], [3.34, 6.514, 8.494], [2.411, 8.58, 6.468], [6.914, 4.845, 7.661], [8.306, 8.015, 12.554], [8.411, 7.38, 8.2], [0.546, 9.507, 10.106], [10.362, 9.771, 12.658], [0.48, 2.345, 10.241], [0.404, 7.352, 8.597], [8.251, 6.157, 5.877], [1.647, 2.975, 7.675], [6.047, 0.08, 6.311], [2.543, 5.144, 12.307], [5.942, 1.275, 8.647], [8.281, 3.628, 13.222], [10.173, 9.781, 6.052], [5.786, 0.017, 9.605], [8.738, 3.546, 5.893], [4.57, 10.42, 10.642], [0.667, 8.96, 8.617], [4.502, 2.854, 14.422], [2.417, 9.687, 11.938], [7.009, 4.494, 13.707], [5.835, 7.254, 20.166], [2.446, 4.777, 22.624], [9.444, 4.77, 22.631], [0.695, 0.635, 22.333], [0.7, 7.36, 23.726], [5.953, 5.774, 18.742], [7.799, 9.706, 18.477], [7.698, 5.886, 22.346], [9.456, 0.499, 18.868], [7.698, 0.636, 22.34], [5.949, 6.216, 24.157], [0.679, 3.357, 22.142], [4.196, 2.107, 23.726], [8.886, 3.043, 14.602], [2.445, 0.967, 24.143], [0.602, 4.534, 18.393], [5.943, 3.405, 24.11], [4.614, 7.297, 17.878], [2.455, 8.66, 24.089], [4.214, 8.609, 22.137], [0.691, 2.108, 23.725], [3.209, 9.174, 16.115], [4.205, 7.362, 23.725], [10.387, 7.126, 17.29], [9.45, 8.657, 24.103], [5.511, 7.845, 15.364], [2.451, 6.22, 24.149], [2.438, 3.407, 24.092], [5.95, 10.022, 22.621], [0.781, 8.486, 20.071], [9.446, 0.962, 24.15], [4.199, 0.636, 22.331], [5.955, 8.658, 24.1], [7.66, 3.086, 20.016], [5.999, 0.503, 18.796], [5.949, 4.771, 22.633], [2.392, 7.352, 19.563], [4.062, 3.168, 19.962], [2.496, 4.481, 20.562], [4.8, 3.315, 16.602], [5.941, 0.962, 24.148], [9.659, 2.077, 20.081], [9.627, 7.247, 19.952], [7.694, 2.108, 23.733], [5.939, 4.542, 20.438], [9.446, 10.021, 22.624], [2.483, 9.706, 20.541], [9.453, 6.215, 24.154], [4.204, 3.358, 22.144], [9.394, 9.746, 20.554], [4.202, 5.884, 22.341], [7.73, 8.344, 19.976], [6.053, 9.791, 20.459], [7.587, 4.386, 18.465], [6.603, 2.696, 16.069], [9.437, 3.405, 24.108], [7.692, 3.355, 22.148], [2.448, 10.026, 22.617], [9.35, 4.564, 20.438], [0.696, 5.883, 22.34], [4.087, 8.397, 20.026], [2.304, 2.16, 19.553], [0.806, 3.388, 20.046], [10.299, 1.371, 17.216], [7.694, 1.662, 18.507], [7.636, 6.91, 18.429], [9.31, 5.664, 18.679], [4.252, 4.446, 18.375], [0.694, 8.608, 22.14], [7.702, 7.362, 23.732], [7.501, 4.504, 15.767], [7.704, 8.606, 22.142], [8.065, 6.484, 15.088], [4.514, 1.885, 17.946], [9.776, 6.854, 15.619], [8.189, 0.835, 15.998], [6.341, 6.982, 13.272], [5.891, 10.257, 16.604], [0.389, 3.396, 16.065], [4.813, 8.76, 16.647], [5.942, 0.779, 13.27], [9.243, 5.019, 16.627], [5.817, 2.014, 20.179], [3.644, 5.483, 13.516], [2.414, 6.048, 17.566], [2.26, 3.658, 13.009], [0.529, 5.935, 14.863], [2.322, 0.421, 17.865], [5.791, 5.135, 16.532], [9.729, 8.526, 14.814], [4.356, 9.71, 18.529], [0.485, 9.652, 18.54]]}, "run_times": ["melt and quench of 2 cells with the learned potential PET-MAD, 64 runs (164 atoms): 2,013 to 4,847 s each on 4 vCPUs (AMD EPYC, Intel Xeon).", "r²SCAN relaxation, 128 runs (164 atoms): 104 to 1,006 s each on 16 vCPUs (AMD EPYC, Intel Xeon).", "HSE06 single point, 4 runs (164 atoms): 482 to 941 s each on 16 vCPUs (AMD EPYC, Intel Xeon)."]}